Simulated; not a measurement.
{"formula": "Pd3InO6", "space_group": "Cmmm", "property": "plasma frequency and Fermi velocity", "method": {"name": "r²SCAN", "program": "The DFT code and BoltzTraP2 26.3.1", "known_error": "In our tests on 28 metals, its plasma frequencies missed the measured ones by 13% in the median and were mostly too high, most of all in the magnets Fe and FeSn, at 1.7 and 2.6 times the measured."}, "notes": ["BoltzTraP2 interpolated the bands from 540 irreducible k-points. The sums over the Fermi surface are at 300 K, without spin–orbit coupling. The plasma frequency is Drude's, unscreened. All electrons are taken to have one mean free path λ, which isn't calculated. Correlations that make electrons heavier are left out.", "These are the figures of the magnetic order that is given, and can change much with that order.", "The remaining notes are on the crystal's structure and ground state.", "Without a U, r²SCAN can turn an insulating oxide or halide with moments into a metal.", "r²SCAN can give a metal moments that are too large, or that the real one lacks, and can choose the wrong order."], "structure": {"cell": {"a": 7.031, "b": 9.973, "c": 3.31}, "sites": [["Pd", "2a", 0, 0, 0], ["Pd", "4f", 0.25, 0.25, 0.5], ["In", "2b", 0.5, 0, 0], ["O", "4j", 0, 0.3499, 0.5], ["O", "8p", 0.2108, 0.1281, 0]], "relaxed_in": "r²SCAN", "starting_structure": "a calculated one from the Alexandria database"}, "values": {"plasma_frequency_eV": 2.01, "rms_fermi_velocity_1e5_m_per_s": 3.29, "resistivity_times_mean_free_path_1e-16_ohm_m2": 42.1, "lowest_plasma_frequency_eV": 1.42, "highest_plasma_frequency_eV": 2.74, "resistivity_times_mean_free_path_along_best_axis_1e-16_ohm_m2": 22.4, "resistivity_times_mean_free_path_along_worst_axis_1e-16_ohm_m2": 85.4}, "ground_state": {"method": "r²SCAN", "program": "dft", "energy_above_hull_meV_per_atom": 20, "magnetic_order": "antiferromagnetic"}, "notes_on_the_results": {"notes": ["The plasma frequency is 2.74 eV along c, 1.61 along b and 1.42 along a, with a root mean square of 2.01. On their own k-mesh, these sums have 0.17 states per eV and atom at the Fermi level.", "The resistivity times λ is 22.4 × 10⁻¹⁶ Ω m² along c, 67.1 along b and 85.4 along a, with a harmonic mean of 42.1."]}, "run_times": {"this_property": ["r²SCAN single point with band energies, 3 runs (10 atoms, 768 k-points, spin-polarised): from 20 s (bands at 192 k-points) to 29 s (bands at 320 k-points) on 16 vCPUs (AMD EPYC), summing to 76 s.", "BoltzTraP2, band interpolation and Boltzmann transport, 2 runs (10 atoms, 6 bands): 4 s (192 irreducible k-points) and 5 s (540 irreducible k-points) on 4 vCPUs (Intel Xeon).", "Together these used 21 vCPU-minutes."]}}